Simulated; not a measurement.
{"formula": "NaZn(CO3)(OH)", "space_group": "Pc", "property": "Seebeck coefficient against doping and temperature", "of": {"carriers": "holes"}, "method": {"name": "Boltzmann equation at a constant relaxation time, on r²SCAN's bands with spin–orbit coupling", "program": "The DFT code and BoltzTraP2 26.3.1", "known_error": "In our only tests with gaps over 1 eV in r²SCAN, on three oxides and TiCoSb, whose gaps reach 2.2 eV, it fell short of all 14 measured coefficients, typically by a third. Our checks add no k-points between the lines that a note describes, so a value can occasionally be off by several times what they show, above all where many bands cross near an edge, as in a supercell."}, "notes": ["Each mass is that of one parabolic band with as many holes and the same conductivity or Seebeck coefficient.", "While one sign of carrier conducts, the coefficient depends on how the relaxation time changes with energy, and not on its length. The second set of values has scattering in proportion to the density of states, which in doped crystals missed measurements by more, nearly always falling short, and sometimes had the wrong sign.", "Doping only moves the Fermi level in the static crystal's bands, which is crude at 10²¹ per cm³. Phonon drag and polarons are left out, and whether the crystal can be so doped or so heated isn't calculated.", "The remaining notes are on the crystal's structure and ground state.", "The gap in r²SCAN is typically 20 to 30% too narrow, by our tests."], "caution": "Some of these results are doubtful; see the notes after them.", "values": {"net_doping_per_cm3": [1e+18, 1e+19, 1e+20, 1e+21], "seebeck_coefficient_microvolt_per_K": {"300 K": [694, 496, 302, 136], "600 K": [787, 589, 391, 200], "900 K": [822, 624, 426, 228]}, "seebeck_coefficient_with_scattering_by_density_of_states_microvolt_per_K": {"300 K": [619, 421, 229, 76], "600 K": [732, 534, 338, 162], "900 K": [793, 595, 398, 210]}, "seebeck_coefficient_by_axis_microvolt_per_K": {"best conducting": {"300 K": [705, 507, 313, 148], "600 K": [801, 602, 405, 213], "900 K": [833, 634, 436, 238]}, "second": {"300 K": [672, 474, 279, 104], "600 K": [742, 543, 345, 149], "900 K": [772, 573, 375, 175]}, "third": {"300 K": [639, 441, 246, 67], "600 K": [720, 521, 324, 134], "900 K": [777, 579, 381, 192]}}, "conductivity_over_relaxation_time_1e18_per_ohm_m_s": {"300 K": [0.0096, 0.096, 0.95, 8.6], "600 K": [0.008, 0.08, 0.79, 7.5], "900 K": [0.0068, 0.068, 0.68, 6.5]}, "conductivity_over_relaxation_time_by_axis_1e18_per_ohm_m_s": {"best conducting": {"300 K": [0.02, 0.2, 2.0, 19], "600 K": [0.019, 0.19, 1.9, 18], "900 K": [0.017, 0.17, 1.7, 16]}, "second": {"300 K": [0.0077, 0.077, 0.75, 5.9], "600 K": [0.0048, 0.048, 0.47, 4.0], "900 K": [0.0033, 0.033, 0.32, 2.8]}, "third": {"300 K": [0.001, 0.01, 0.095, 0.57], "600 K": [0.0005, 0.0049, 0.048, 0.36], "900 K": [0.00032, 0.0032, 0.032, 0.27]}}, "fermi_level_below_the_valence_band_top_eV": {"300 K": [-0.14, -0.08, -0.02, 0.07], "600 K": [-0.35, -0.23, -0.11, 0.03], "900 K": [-0.57, -0.39, -0.21, -0.02]}, "conductivity_mass_in_electron_masses": {"300 K": [2.9, 2.9, 3.0, 3.3], "600 K": [3.5, 3.5, 3.6, 3.8], "900 K": [4.1, 4.1, 4.1, 4.3]}, "seebeck_mass_in_electron_masses": {"300 K": [4.7, 4.7, 4.8, 5.3], "600 K": [4.9, 4.9, 4.9, 4.8], "900 K": [4.3, 4.2, 4.2, 4.1]}, "highest_power_factor_over_relaxation_time_1e10_W_per_m_K2_s": {"300 K": 16, "600 K": 30, "900 K": 34}, "doping_at_that_power_factor_per_cm3": {"300 K": 1e+21, "600 K": 1e+21, "900 K": 1e+21}, "seebeck_coefficient_at_that_power_factor_microvolt_per_K": {"300 K": 136, "600 K": 200, "900 K": 228}, "gap_of_these_bands_eV": 4.26}, "structure": {"cell": {"a": 3.36, "b": 5.452, "c": 9.245, "beta": 98.29}, "sites": [["Na", "2a", 0, 0.1647, 0], ["Zn", "2a", 0.4215, 0.3421, 0.3855], ["H", "2a", 0.8173, 0.0871, 0.2593], ["C", "2a", 0.4619, 0.2862, 0.6756], ["O", "2a", 0.3901, 0.4725, 0.5891], ["O", "2a", 0.4553, 0.313, 0.8143], ["O", "2a", 0.5397, 0.0774, 0.6235], ["O", "2a", 0.907, 0.1859, 0.3466]], "relaxed_in": "r²SCAN", "starting_structure": "a calculated one from the Open Quantum Materials Database"}, "ground_state": {"method": "r²SCAN", "program": "dft", "energy_above_hull_meV_per_atom": 0, "magnetic_order": "none"}, "notes_on_the_results": {"notes": ["The bands have a gap of 4.26 eV, against a gap of 4.26 eV without spin–orbit coupling.", "Within 0.3 eV of their top, the valence bands have maxima at Γ (one valley) and at the zone-boundary point k = (0, 0, 0.5) (one valley, in one spin–orbit branch, 0.27 eV lower). Here k is in the reciprocal axes of the conventional cell. Valleys with a barrier of under 15 meV between them count as one. Where the coupling parts the spins, a valley that is named for a point may lie beside it. Where two bands cross, the interpolation can make the crossing look like a valley.", "The sums count the calculated bands' states within 1.2 eV of the band edges, with BoltzTraP2's limit on the Fermi function's argument (fd._FD_XMAX) set to 60. For the second set, our script finds the mean squared velocity at each energy in bins of 0.005 meV, on up to eight randomly shifted k-meshes.", "BoltzTraP2 interpolated the bands from 1,629 k-points that symmetry leaves distinct, and misses further points near the edges by about 1 meV. The crystal's lattice planes lie up to 9.1 Å apart, so each k-point near a band edge was put on a line of 16 across the zone, at right angles to those planes. As a check, the sums were repeated with lines of half as many, and with a Fourier series that is smoother from one line to the next, each time with other random shifts. That changes the given tables of Seebeck coefficients and conductivities by 3% or less, with a coefficient's size taken as at least 86 μV/K and at most 500.", "The values without an axis are for grains of all orientations side by side. In so low a symmetry the axes are the conductivity's principal ones, which are found anew at each doping and temperature. It can conduct under 5% as well along the third as it does at best, so the coefficient there is of little use.", "The highest power factor is sought among the dopings of 10¹⁷ to 10²¹ per cm³ that give the coefficient the carriers' own sign, and leave the Fermi level within 0.5 eV of the gap. At 300, 600 and 900 K it is still rising at one of those limits."]}, "run_times": {"this_property": ["r²SCAN+SOC single point with band energies, 3 runs (16 atoms, 60 k-points): from 21 s (bands at 46 k-points) to 36 s (bands at 169 k-points) on 16 vCPUs (AMD EPYC), summing to 79 s.", "r²SCAN+SOC single point with band energies, 6 runs (16 atoms, 60 k-points): from 35 s to 2.2 min (both of those: bands at 228 k-points) on 16 vCPUs, summing to 8.4 min.", "BoltzTraP2, band interpolation and Boltzmann transport, 3 runs (16 atoms, 16 bands): from 35 s (822 irreducible k-points) to 44 s (1,629 irreducible k-points) on 4 vCPUs (AMD EPYC), summing to 1.9 min.", "BoltzTraP2, band interpolation and search for valleys (16 atoms, 16 bands, 265 irreducible k-points): 5 s on 4 vCPUs (AMD EPYC).", "Together these used 2.7 vCPU-hours."]}}